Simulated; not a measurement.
{"formula": "RbYScBr6", "space_group": "P-31c", "property": "Bader charges", "method": {"name": "r²SCAN+rVV10, with Bader's analysis of the density", "program": "our DFT code", "known_error": "In our tests on over 100 crystals, our DFT code's and VASP's mean charges of an element differed by 0.01 e in the median, and by about 0.3 e at most, in perchlorates, where our DFT code's match a calculation with all the electrons."}, "notes": ["A Bader charge is not an oxidation state: in a salt it's usually smaller, and in an alloy it also counts how the atoms share the space.", "Our own script averages the atoms' charges, and gives any maximum of the density on a bond between two like atoms of a non-metal or metalloid to those atoms.", "The remaining notes are on the crystal's structure and ground state.", "Without a U, the gap in r²SCAN+rVV10 of a compound with moments on an open d shell can be several times too narrow.", "r²SCAN+rVV10 can choose the wrong magnetic order, or give one to a crystal that really has none."], "caution": "The crystal's structure or ground state is in some doubt; see the notes after the results.", "structure": {"cell": {"a": 7.115, "c": 14.871}, "sites": [["Rb", "2b", 0, 0, 0], ["Y", "2c", "1/3", "2/3", 0.25], ["Sc", "2d", "2/3", "1/3", 0.25], ["Br", "12i", 0.0055, 0.3719, 0.6413]], "relaxed_in": "r²SCAN+rVV10", "starting_structure": "a calculated one from the Alexandria database"}, "values": {"mean_charges_e": {"Rb": 0.87, "Y": 2.06, "Sc": 1.59, "Br": -0.75}, "mean_basin_volumes_Å3": {"Rb": 29.5, "Y": 15.0, "Sc": 12.6, "Br": 42.0}}, "ground_state": {"method": "r²SCAN+rVV10", "program": "our DFT code", "energy_above_hull_meV_per_atom": 59, "magnetic_order": "ferromagnetic", "kind_of_order_is_decided_in_this_method": false}, "notes_on_the_results": {"notes": ["The basins leave out 5% of the cell, where the density is under 0.001 electrons per bohr³.", "The remaining notes are on the crystal's structure and ground state.", "The magnetic order is undecided, since the lowest states are too close to rank with confidence. The spins lie 7.1 Å or more apart and hardly couple, so they would be paramagnetic at all but the lowest temperatures."]}, "run_times": {"this_property": ["Our DFT code, r²SCAN+rVV10 single point with Bader charges (18 atoms, 75 k-points, spin-polarised): 33 s on 16 vCPUs (Intel Xeon)."]}}